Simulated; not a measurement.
{"formula": "CaPt3B", "space_group": "P-6m2", "property": "optical response and colour of a metal", "method": {"name": "r²SCAN", "program": "dft", "known_error": "In our tests on 21 metals, its reflectance near 633 nm missed the measured one by 4 percentage points in the median, but by 19 to 28 in copper, TiN and AuAl₂, and in an earlier test by 38 in VN."}, "notes": ["The spectrum is that of independent particles, without local fields or spin–orbit coupling. The free electrons' damping isn't calculated, but taken as 0.1 eV. The transitions between bands are smeared by 0.1 eV, and their lifetimes, which would smooth peaks and dips, are left out.", "A reflectance is a flat surface's at normal incidence, and the colour is that of its mirror reflection in daylight. They and ε are means over polarisations. The film is free-standing and has that mean ε, and the sunlight is AM1.5G. The sphere is far smaller than the wavelength, and a value for a range is a mean over photon energy.", "The lowest plasmon is taken as the first energy at which ε₁ rises through zero with an ε₂ under 2, or under 5 if that zero is sharp."], "structure": {"cell": {"a": 5.455, "c": 3.002}, "sites": [["Ca", "1a", 0, 0, 0], ["Pt", "3k", 0.5028, 0.4972, 0.5], ["B", "1c", "1/3", "2/3", 0]], "relaxed_in": "r²SCAN", "starting_structure": "a calculated one from the Open Quantum Materials Database"}, "values": {"unscreened_plasma_energy_of_free_electrons_eV": 3.98, "least_unscreened_plasma_energy_over_polarisations_eV": 3.88, "polarisation_of_plasmon_and_onset": "none, as they are those of the mean ε", "lowest_plasmon_eV": null, "interband_onset_eV": null, "reflectance_percent": {"450 nm": 62, "550 nm": 62, "633 nm": 61, "650 nm": 60}, "permittivity_at_633_nm": {"ε1": -1.0, "ε2": 30}, "interband_ε2": {"0.5 eV": 18, "0.75 eV": 15, "1 eV": 61, "1.25 eV": 38, "1.5 eV": 32, "2 eV": 30, "3 eV": 11, "5 eV": 6.0}, "plasmonic_quality_−ε1/ε2_at_633_nm": 0.03, "colour_CIELAB": {"L*": 83, "a*": -1, "b*": 0, "C*": 1}, "sunlight_absorbed_by_an_opaque_piece_percent": 39, "daylight_through_a_10_nm_film_percent": 16, "width_of_hyperbolic_range_eV": 0.0, "absorption_of_a_small_sphere_in_water_um2_per_um3": {"400 to 700 nm": 13, "700 to 1350 nm": 3.6}, "mean_interband_ε2_from_800_to_2500_nm": 33}, "ground_state": {"method": "r²SCAN", "program": "dft", "energy_above_hull_meV_per_atom": 19, "magnetic_order": "none"}, "notes_on_the_results": {"notes": ["The free electrons' plasma energy is 3.98 eV (4.0 across c and 3.9 along c). The mean ε₁ first rises through zero at 0.60 eV, but with an ε₂ of 24 that is too damped to count as a plasmon. The mean ε has no plasmon up to 24 eV.", "Up to 8 eV, the mean ε₂ of the transitions between bands has a local peak of 64 at 1.1 eV. It is already over 1 at 0.3 eV, the lowest energy that is looked at, so no onset is given.", "At 633 nm, by axis, ε is 1.5 + 29i across c and −6.0 + 32i along c. Depending on the polarisation, it reflects 59% across c and 64% along c, a contrast of 6 points by the unrounded values.", "The absorption of a small sphere of it in water has no strong, clear peak between 0.5 and 5 eV, but rises to 62 μm² per μm³ by 5 eV. The sphere's plasmon needs ε₁ near −3.5 and a small ε₂.", "From 4.07 eV to 5.05 eV, ε₁ is negative for one polarisation and positive for another, and that is the widest of several such stretches. But to count as hyperbolic it has to be larger in size than ε₂ in both, and no such range is 0.05 eV wide. Within that stretch it comes nearest at 4.56 eV, where ε is 1.3 + 6.8i across c and −1.7 + 5.9i along c."]}, "run_times": {"this_property": ["r²SCAN single point with independent-particle optics (5 atoms, 896 k-points, 79 bands, k·p interpolation between the k-points): 52 s on 4 vCPUs (Intel Xeon)."]}}